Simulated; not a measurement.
{"formula": "Sr2Au3Zn6", "space_group": "P-62m", "property": "plasma frequency and Fermi velocity", "method": {"name": "r²SCAN", "program": "The DFT code and BoltzTraP2 26.3.1", "known_error": "In our tests on 28 metals, its plasma frequencies missed the measured ones by 13% in the median and were mostly too high, most of all in the magnets Fe and FeSn, at 1.7 and 2.6 times the measured."}, "notes": ["BoltzTraP2 interpolated the bands from 3348 irreducible k-points. The sums over the Fermi surface are at 300 K, without spin–orbit coupling. The plasma frequency is Drude's, unscreened. All electrons are taken to have one mean free path λ, which isn't calculated. Correlations that make electrons heavier are left out."], "values": {"plasma_frequency_eV": 4.79, "rms_fermi_velocity_1e5_m_per_s": 6.79, "resistivity_times_mean_free_path_1e-16_ohm_m2": 15.5, "lowest_plasma_frequency_eV": 4.34, "highest_plasma_frequency_eV": 5.58, "resistivity_times_mean_free_path_along_best_axis_1e-16_ohm_m2": 11.2, "resistivity_times_mean_free_path_along_worst_axis_1e-16_ohm_m2": 19.1}, "structure": {"cell": {"a": 7.851, "c": 4.236}, "sites": [["Sr", "2c", "1/3", "2/3", 0], ["Au", "3g", 0.3841, 0, 0.5], ["Zn", "3f", 0.1855, 0, 0], ["Zn", "3g", 0.7217, 0, 0.5]], "relaxed_in": "r²SCAN", "starting_structure": "a calculated one from the Alexandria database"}, "ground_state": {"method": "r²SCAN", "program": "dft", "energy_above_hull_meV_per_atom": 51, "magnetic_order": "none"}, "notes_on_the_results": {"notes": ["The plasma frequency is 4.34 eV in the ab plane and 5.58 along c, with a root mean square of 4.79. On their own k-mesh, these sums have 0.39 states per eV and atom at the Fermi level.", "The resistivity times λ is 19.1 × 10⁻¹⁶ Ω m² in the ab plane and 11.2 along c, with a harmonic mean of 15.5."]}, "run_times": {"this_property": ["r²SCAN single point with band energies (11 atoms, 225 k-points, bands at 42 k-points): 22 s on 4 vCPUs (AMD EPYC).", "r²SCAN single point with band energies, 12 runs (11 atoms, 225 k-points): from 21 s (bands at 108 k-points) to 56 s (bands at 1,116 k-points) on 16 vCPUs (AMD EPYC), summing to 8.3 min.", "BoltzTraP2, band interpolation and Boltzmann transport, 5 runs (11 atoms, 7 bands): from 6 s (42 irreducible k-points) to 25 s (1,232 irreducible k-points) on 4 vCPUs (AMD EPYC), summing to 57 s.", "BoltzTraP2, band interpolation and Boltzmann transport (11 atoms, 7 bands, 3,348 irreducible k-points): 1.8 min on 32 vCPUs (AMD EPYC).", "Together these used 3.2 vCPU-hours."]}}